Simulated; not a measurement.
{"series": "Ta on Ge's site in different crystals", "what_changes": "the host, in order of its band gap", "about": "These values are gathered from the members' own records, and the series may have further members that aren't given here. A pair of members is compared in the methods that have both. The methods disagree on it if two put it in opposite orders, each by more than any stated margin, and it's otherwise too close to tell if one is within that margin. Signs are counted likewise. A percentage is null where the mean size is within the margin. Agreement between methods doesn't show that they're right.", "quantities": [{"quantity": "the donor level, at which it stops being positive, in eV below the conduction-band bottom", "methods_and_checks": ["Each member is one guest atom in a supercell at one k-point, corrected for the cell's size, and usually by a larger cell in r²SCAN, which in narrow gaps has four. With VASP its structures were searched for in PBEsol and relaxed in r²SCAN, with rVV10 where that is named. The hybrids HSE06 and DD-RSH-CAM, in our DFT code, start mainly from those and from each other's, and r²SCAN's levels are set against HSE06's band edges, so the three aren't independent. Spin–orbit coupling is left out. Where an element has several sites, members may be on different ones. A value that isn't settled is left out, and the members' own records have further doubts. On 104 measured levels r²SCAN was 14% of the gap off on average, which passed our mark. It missed on 3d metals on a site and in Ge. On 105 measured levels HSE06 was 13% of the gap off on average, which passed our mark. It missed on 3d metals on a site, on interstitials and in Ge. On 98 measured levels DD-RSH-CAM was 16% of the gap off on average, which passed our mark. It missed on 3d metals on a site, on interstitials, in Ge, on single acceptors, on interstitial hydrogen and on 3d metals. The tests of the method as it's run here weren't blind: the calculation, and our rules for which values count, were refined after results on those cases had been seen, though nothing was fitted to them. In earlier blind tests against measurement, all three passed our mark on hydrogen and missed it on single donors, and r²SCAN passed it on 3d metals and missed it on single acceptors. A level in the gap is never negative, so the tally of signs says nothing here."], "members": [{"member": "Ge (Fd-3m)", "note": "None is counted, though there may be one, in r²SCAN and HSE06. It was also given starting structures that our other runs suggested, which other members may have lacked.", "DD-RSH-CAM": 0.63}, {"member": "GeTe (R3m)", "r²SCAN+rVV10": 0.28, "HSE06": 0.23, "DD-RSH-CAM": 0.25}, {"member": "GeSi3 (P-4m2)", "r²SCAN": 0.68, "HSE06": 0.7, "DD-RSH-CAM": 0.57}, {"member": "GeSi (F-43m)", "r²SCAN": 1.0, "HSE06": 1.04, "DD-RSH-CAM": 0.89}, {"member": "GeSe (Pnma)", "r²SCAN+rVV10": 0.8, "HSE06": 0.74, "DD-RSH-CAM": 0.7}, {"member": "Ge4Se3S (P-1)", "r²SCAN+rVV10": 0.8, "HSE06": 0.73, "DD-RSH-CAM": 0.69}, {"member": "Ge4SeS3 (P-1)", "r²SCAN+rVV10": 0.92, "HSE06": 0.89, "DD-RSH-CAM": 0.87}, {"member": "GeSe2 (I-42d)", "r²SCAN+rVV10": 1.28, "HSE06": 1.36, "DD-RSH-CAM": 1.61}, {"member": "GeO2 (P4_2/mnm)", "note": "It rests on a trapped carrier's orbital in r²SCAN. It isn't settled in HSE06.", "r²SCAN": 0.53, "DD-RSH-CAM": 0.65}, {"member": "GeO2 (P3_121)", "note": "It is (+1/−1) in each method.", "r²SCAN": 0.74, "HSE06": 0.67, "DD-RSH-CAM": 1.59}], "agreement": {"margin": 0.05, "all methods": {"on_each_member's_sign": {"agree": 9, "disagree": 0}, "on_each_pair's_order": {"agree": 20, "disagree": 5, "too_close_to_tell": 6}}, "HSE06 against DD-RSH-CAM": {"on_each_member's_sign": {"agree": 8, "disagree": 0}, "on_each_pair's_order": {"agree": 18, "disagree": 4, "too_close_to_tell": 6}, "mean_difference": -0.101, "mean_absolute_difference_as_percent_of_the_mean_size": 21.9, "mean_absolute_difference_in_changes_between_members_as_percent_of_their_mean_size": 62.3}, "r²SCAN+rVV10 against DD-RSH-CAM": {"on_each_member's_sign": {"agree": 5, "disagree": 0}, "on_each_pair's_order": {"agree": 9, "disagree": 0, "too_close_to_tell": 1}, "mean_difference": -0.008, "mean_absolute_difference_as_percent_of_the_mean_size": 15.0, "mean_absolute_difference_in_changes_between_members_as_percent_of_their_mean_size": 32.8}, "r²SCAN against DD-RSH-CAM": {"on_each_member's_sign": {"agree": 4, "disagree": 0}, "on_each_pair's_order": {"agree": 4, "disagree": 2}, "mean_difference": -0.188, "mean_absolute_difference_as_percent_of_the_mean_size": 32.2, "mean_absolute_difference_in_changes_between_members_as_percent_of_their_mean_size": 94.2}}}, {"quantity": "the acceptor level, at which it turns negative, in eV above the valence-band top", "methods_and_checks": ["Each member is one guest atom in a supercell at one k-point, corrected for the cell's size, and usually by a larger cell in r²SCAN, which in narrow gaps has four. With VASP its structures were searched for in PBEsol and relaxed in r²SCAN, with rVV10 where that is named. The hybrids HSE06 and DD-RSH-CAM, in our DFT code, start mainly from those and from each other's, and r²SCAN's levels are set against HSE06's band edges, so the three aren't independent. Spin–orbit coupling is left out. Where an element has several sites, members may be on different ones. A value that isn't settled is left out, and the members' own records have further doubts. On 104 measured levels r²SCAN was 14% of the gap off on average, which passed our mark. It missed on 3d metals on a site and in Ge. On 105 measured levels HSE06 was 13% of the gap off on average, which passed our mark. It missed on 3d metals on a site, on interstitials and in Ge. On 98 measured levels DD-RSH-CAM was 16% of the gap off on average, which passed our mark. It missed on 3d metals on a site, on interstitials, in Ge, on single acceptors, on interstitial hydrogen and on 3d metals. The tests of the method as it's run here weren't blind: the calculation, and our rules for which values count, were refined after results on those cases had been seen, though nothing was fitted to them. In earlier blind tests against measurement, all three passed our mark on hydrogen and missed it on single donors, and r²SCAN passed it on 3d metals and missed it on single acceptors. A level in the gap is never negative, so the tally of signs says nothing here."], "members": [{"member": "Ge (Fd-3m)", "note": "It was also given starting structures that our other runs suggested, which other members may have lacked.", "r²SCAN": 0.31, "HSE06": 0.34, "DD-RSH-CAM": 0.28}, {"member": "GeTe (R3m)", "note": "None is counted, though there may be one, in each method."}, {"member": "GeSi3 (P-4m2)", "r²SCAN": 0.65, "HSE06": 0.66, "DD-RSH-CAM": 0.6}, {"member": "GeSi (F-43m)", "r²SCAN": 0.55, "HSE06": 0.55, "DD-RSH-CAM": 0.5}, {"member": "GeSe (Pnma)", "r²SCAN+rVV10": 0.97, "HSE06": 1.07, "DD-RSH-CAM": 1.07}, {"member": "Ge4Se3S (P-1)", "r²SCAN+rVV10": 0.99, "HSE06": 1.12, "DD-RSH-CAM": 1.11}, {"member": "Ge4SeS3 (P-1)", "r²SCAN+rVV10": 1.03, "HSE06": 1.16, "DD-RSH-CAM": 1.16}, {"member": "GeSe2 (I-42d)", "note": "It is (0/−2) in DD-RSH-CAM.", "r²SCAN+rVV10": 1.59, "HSE06": 1.7, "DD-RSH-CAM": 2.03}, {"member": "GeO2 (P4_2/mnm)", "note": "None is counted, though there may be one, in each method."}, {"member": "GeO2 (P3_121)", "note": "It is (+1/−1) in each method.", "r²SCAN": 4.74, "HSE06": 4.92, "DD-RSH-CAM": 6.79}], "agreement": {"margin": 0.05, "all methods": {"on_each_member's_sign": {"agree": 8, "disagree": 0}, "on_each_pair's_order": {"agree": 26, "disagree": 0, "too_close_to_tell": 2}}, "DD-RSH-CAM against HSE06": {"on_each_member's_sign": {"agree": 8, "disagree": 0}, "on_each_pair's_order": {"agree": 26, "disagree": 0, "too_close_to_tell": 2}, "mean_difference": 0.253, "mean_absolute_difference_as_percent_of_the_mean_size": 20.7, "mean_absolute_difference_in_changes_between_members_as_percent_of_their_mean_size": 39.7}, "r²SCAN against HSE06": {"on_each_member's_sign": {"agree": 4, "disagree": 0}, "on_each_pair's_order": {"agree": 6, "disagree": 0}, "mean_difference": -0.055, "mean_absolute_difference_as_percent_of_the_mean_size": 3.4, "mean_absolute_difference_in_changes_between_members_as_percent_of_their_mean_size": 4.0}, "r²SCAN+rVV10 against HSE06": {"on_each_member's_sign": {"agree": 4, "disagree": 0}, "on_each_pair's_order": {"agree": 4, "disagree": 0, "too_close_to_tell": 2}, "mean_difference": -0.117, "mean_absolute_difference_as_percent_of_the_mean_size": 9.3, "mean_absolute_difference_in_changes_between_members_as_percent_of_their_mean_size": 5.7}}}, {"quantity": "formation energy from the elements at 0 K, with the Fermi level in mid-gap, in eV", "methods_and_checks": ["The guest comes from its element at 0 K, and any atom that it replaces returns to its own, so no compound limits their chemical potentials. The Fermi level is in the middle of HSE06's gap, and each method has its own lowest charge there. The elements have r²SCAN's structures and magnetic orders in each method, but for weak moments and moves worth under 0.05 eV, and any change that r²SCAN found in a larger supercell is added in each. Unless it's noted otherwise, the r²SCAN and rev-vdW-DF2 values are VASP's, shifted by our DFT code's difference from it on single points in r²SCAN. The HSE06 value comes from the same code and supercells as its levels, with no dispersion forces. The rev-vdW-DF2 value comes from single points in VASP on r²SCAN's structures and spins, at each charge within 0.5 eV of the lowest in r²SCAN. HSE06's and rev-vdW-DF2's formation energies haven't been checked against measurements."], "members": [{"member": "Ge (Fd-3m)", "note": "The charge in mid-gap is −1 in r²SCAN, −1 in HSE06, 0 in rev-vdW-DF2. HSE06's value rests on elemental Ta, and a hybrid is poorly suited to a metal with partly filled d bands. It was also given starting structures that our other runs suggested, which other members may have lacked.", "r²SCAN": 2.97, "HSE06": 3.19, "rev-vdW-DF2": 3.3}, {"member": "GeTe (R3m)", "note": "The charge in mid-gap is +1 in r²SCAN+rVV10, +1 in HSE06, 0 in rev-vdW-DF2. HSE06's value rests on elemental Ta, and a hybrid is poorly suited to a metal with partly filled d bands.", "r²SCAN+rVV10": 1.2, "HSE06": 1.15, "rev-vdW-DF2": 1.89}, {"member": "GeSi3 (P-4m2)", "note": "The charge in mid-gap is 0 in r²SCAN, 0 in HSE06, +1 in rev-vdW-DF2. HSE06's value rests on elemental Ta, and a hybrid is poorly suited to a metal with partly filled d bands.", "r²SCAN": 3.38, "HSE06": 3.48, "rev-vdW-DF2": 3.44}, {"member": "GeSi (F-43m)", "note": "The charge in mid-gap is 0 in r²SCAN, −1 in HSE06, 0 in rev-vdW-DF2. HSE06's value rests on elemental Ta, and a hybrid is poorly suited to a metal with partly filled d bands.", "r²SCAN": 3.31, "HSE06": 3.43, "rev-vdW-DF2": 3.44}, {"member": "GeSe (Pnma)", "note": "HSE06's value rests on elemental Ta, and a hybrid is poorly suited to a metal with partly filled d bands.", "HSE06": 0.94}, {"member": "Ge4Se3S (P-1)", "note": "The charge in mid-gap is 0 in r²SCAN+rVV10, 0 in HSE06, +1 in rev-vdW-DF2. HSE06's value rests on elemental Ta, and a hybrid is poorly suited to a metal with partly filled d bands.", "r²SCAN+rVV10": 0.74, "HSE06": 0.61, "rev-vdW-DF2": 1.28}, {"member": "Ge4SeS3 (P-1)", "note": "HSE06's value rests on elemental Ta, and a hybrid is poorly suited to a metal with partly filled d bands.", "r²SCAN+rVV10": 0.56, "HSE06": 0.43, "rev-vdW-DF2": 1.17}, {"member": "GeSe2 (I-42d)", "note": "The charge in mid-gap is 0 in r²SCAN+rVV10, 0 in HSE06, +1 in rev-vdW-DF2. HSE06's value rests on elemental Ta, and a hybrid is poorly suited to a metal with partly filled d bands.", "r²SCAN+rVV10": -0.36, "HSE06": -0.32, "rev-vdW-DF2": -0.18}, {"member": "GeO2 (P4_2/mnm)", "note": "HSE06's value rests on elemental Ta, and a hybrid is poorly suited to a metal with partly filled d bands.", "r²SCAN": -3.99, "HSE06": -3.9, "rev-vdW-DF2": -3.71}, {"member": "GeO2 (P3_121)", "note": "HSE06's value rests on elemental Ta, and a hybrid is poorly suited to a metal with partly filled d bands.", "r²SCAN": -4.39, "HSE06": -4.13, "rev-vdW-DF2": -4.29}], "agreement": {"margin": 0.1, "all methods": {"on_each_member's_sign": {"agree": 9, "disagree": 0}, "on_each_pair's_order": {"agree": 35, "disagree": 0, "too_close_to_tell": 1}}, "rev-vdW-DF2 against HSE06": {"on_each_member's_sign": {"agree": 9, "disagree": 0}, "on_each_pair's_order": {"agree": 35, "disagree": 0, "too_close_to_tell": 1}, "mean_difference": 0.267, "mean_absolute_difference_as_percent_of_the_mean_size": 13.6, "mean_absolute_difference_in_changes_between_members_as_percent_of_their_mean_size": 12.2}, "r²SCAN against HSE06": {"on_each_member's_sign": {"agree": 5, "disagree": 0}, "on_each_pair's_order": {"agree": 9, "disagree": 0, "too_close_to_tell": 1}, "mean_difference": -0.158, "mean_absolute_difference_as_percent_of_the_mean_size": 4.4, "mean_absolute_difference_in_changes_between_members_as_percent_of_their_mean_size": 2.0}, "r²SCAN+rVV10 against HSE06": {"on_each_member's_sign": {"agree": 4, "disagree": 0}, "on_each_pair's_order": {"agree": 6, "disagree": 0}, "mean_difference": 0.0675, "mean_absolute_difference_as_percent_of_the_mean_size": 13.9, "mean_absolute_difference_in_changes_between_members_as_percent_of_their_mean_size": 12.9}}}]}